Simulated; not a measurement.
{"film": "amorphous In–Ga oxide (In:Ga = 1:1)", "defect": "one added H", "method": "Plane-wave PAW DFT in VASP 6.6.1, with the potentials In_d, Ga_d_GW, Zn, O and H, at 450 eV, in a periodic amorphous cell of about 72 metal atoms, made self-consistent at the one k-point (¼, ¼, ¼). Each run begins with a rough one in PBEsol, which in a charged cell gives a BRMIX warning, as it starts from neutral atoms. Every run is a single point at a structure that r²SCAN relaxed in our DFT code, in a cell that a learned potential had quenched. A defect's structure is a minimum from a search about one site. It needn't be the lowest there, nor its charge the stable one. The cell has one defect for about 100 O, and a uniform background cancels any charge. Its O are matched to the perfect film's by the least movement, which also names any vacant site, and a distance from the defect is from the nearest of that site and its H. r²SCAN and LAK are meta-GGAs, and HSE06 is a screened hybrid. A quadrupole coupling, as NMR sees it, is C_Q = eQV_zz/h, where V_zz is the largest principal value in size of the electric field gradient at the nucleus, with the atoms at rest and no spin. η is that tensor's asymmetry, from 0 to 1, and near 1 the sign of C_Q means little. Q is 2.85783 for ²H, −25.58 for ¹⁷O, 772 for ¹¹⁵In, 107 for ⁷¹Ga and 122 for ⁶⁷Zn, in mb (Pyykkö, Mol. Phys. 116, 1328, 2018), the last good to 8%. The cores are frozen, so their polarisation is left out. The atoms described are any H, any hydroxyl's O, the nearest metal to any H on metal and, where electrons are trapped, the nearby metal or pair of metals whose spheres gain most s electrons in r²SCAN. Beside an H, those must also match the metals that hold the electrons in our DFT code. If that leaves no O or no metal, the most changed one is added, which is that within 4 Å whose 1s level the defect moves most, up or down. In, Ga and Zn count as bonded to O within 2.65, 2.35 and 2.5 Å, and to H within 2.45, 2.2 and 2.25, and H to O within 1.3.", "film's_making": "The film is modelled by 8 cubic, periodic and stoichiometric cells of 180 atoms, with no surface and no hydrogen of their own. A learned potential cooled each from a melt, at 10 K/ps from 1,900 to 700 K, at no pressure. r²SCAN relaxed the cells to zero pressure, though a cube keeps a shear stress of about 1 GPa, and aged them: it put a vacancy (neutral, and +2) or a proton at each O, or a hydride beside each metal atom, relaxed, undid that and relaxed again, and kept any form that was over 0.04 eV lower with no O–O or metal–metal bond. A wider search can still find lower ones. A sputtered or ALD film isn't made so, and its structure may differ.", "known_errors": "Against PySCF's r²SCAN with all electrons in 11 small molecules, the gradients at In, Ga and Zn were on average 10 to 12% too small with the usual potentials, and 2 to 4% with semicore ones, which free the next s and p shells. With either they were about 4% too small at O, and 3% too large at H. In four cells of amorphous InGaZnO₄, semicore potentials raised In's by 10%, Ga's by 9% and Zn's by 4%. No value here is corrected for that. In five defects' cells with the usual potentials, a cutoff of 600 eV or four k-points moved an element's in r²SCAN by under 1% on average. No larger cell was tried, and no second code has repeated a film.", "lab_check": "Against seven measured couplings of Zn, Ga and O in crystalline oxides and hydroxides, r²SCAN's median miss was 20%, which misses our bar of 15%, LAK's 20% and HSE06's 18%. r²SCAN's were 20 to 26% too small at three Ga, 43% at the one Zn, and up to 17% too large at three O. With semicore potentials, which we tried afterwards, its median miss was 18%. We found none at In or H, or in a film.", "series": "Quadrupole couplings: added H atoms in amorphous In–Ga oxide (In:Ga = 1:1)", "cell": {"name": "cell 8, site 135", "atoms_with_no_defect": "In36 Ga36 O108", "side_Å": 13.16, "film's_density_g/cm³": 6.02}, "charge": "+1", "hydrogen_is": "a hydroxyl", "atoms_within_4_Å_of_the_defect_or_described_below,_by_their_numbers_in_this_cell,_xyz_in_Å": "H 180: 0.00 0.00 0.00; O 106: 0.91 0.45 0.03; O 171: -1.25 -0.86 -0.39; Ga 64: 1.89 -0.35 -1.35; Ga 49: 1.30 0.97 1.79; Ga 62: -0.51 -2.05 -1.63; O 167: 1.36 -2.08 -1.32; Ga 53: -1.73 -1.91 1.18; In 2: -2.53 0.61 -1.22; O 112: -1.97 2.08 0.47; O 144: -0.08 -2.19 1.91; O 76: -0.02 0.46 2.89; O 177: -1.06 1.50 -2.53; O 122: 1.54 0.54 -2.93; O 121: -2.70 -0.56 2.02; O 86: 0.70 3.30 -0.90; In 10: -1.93 1.40 2.65; O 100: -0.83 -3.50 -0.58; Ga 71: -1.01 3.51 -0.23; O 93: 1.51 2.80 1.87; O 99: 3.02 0.39 2.11; O 128: 3.62 0.16 -1.08; In 11: 0.83 -3.71 0.81; In 27: 0.74 2.55 -2.87; O 73: -0.85 -1.77 -3.39", "nuclei": [{"nucleus": "²H of atom 180", "is": "a hydroxyl's H", "neighbours_(and_how_many_O_each_metal_has)": "nearest O at 1.014 and 1.57 Å; its O has Ga at 1.87 Å (4 O), Ga at 1.88 Å (4 O)", "C_Q_MHz": {"r²SCAN": 0.162, "LAK": 0.158, "HSE06": 0.162}, "η": {"r²SCAN": 0.18, "LAK": 0.19, "HSE06": 0.18}}, {"nucleus": "¹⁷O of atom 106", "is": "a hydroxyl's O", "neighbours_(and_how_many_O_each_metal_has)": "Ga at 1.87 Å (4 O), Ga at 1.88 Å (4 O); H at 1.014 Å", "from_the_defect_Å": 1.01, "in_the_perfect_film": "Ga at 1.77 Å (4 O), Ga at 1.79 Å (4 O)", "moved_from_there_Å": 0.39, "in_the_perfect_film_in_r²SCAN": {"C_Q_MHz": -5.49, "η": 0.62}, "C_Q_MHz": {"r²SCAN": 6.8, "LAK": 6.55, "HSE06": 6.96}, "η": {"r²SCAN": 0.18, "LAK": 0.28, "HSE06": 0.16}}, {"nucleus": "⁷¹Ga of atom 64", "is": "the most changed metal within 4 Å", "neighbours": "O at 1.81, 1.83, 1.85 and 1.87 Å; nearest metal Ga at 2.95 Å", "from_the_defect_Å": 2.35, "in_the_perfect_film": "O at 1.77, 1.83, 1.88 and 1.88 Å; nearest metal Ga at 2.93 Å", "moved_from_there_Å": 0.15, "in_the_perfect_film_in_r²SCAN": {"C_Q_MHz": 17.4, "η": 0.92}, "C_Q_MHz": {"r²SCAN": -16.3, "LAK": -16.3, "HSE06": -17.0}, "η": {"r²SCAN": 0.53, "LAK": 0.54, "HSE06": 0.52}}], "other_atoms_within_4_Å": {"columns": "the atom (and its neighbours), its distance from the defect in Å, C_Q in MHz in the perfect film in r²SCAN, the same here in r²SCAN, LAK and HSE06, and η here in r²SCAN", "rows": ["O 171 (InGa2) 1.57 6.01 3.35 3.12 3.51 0.34", "Ga 49 (4 O) 2.41 -17.7 -14.3 -14.4 -15.0 0.68", "Ga 62 (4 O) 2.67 -16.0 -22.0 -22.2 -23.0 0.28", "O 167 (InGa2) 2.82 4.05 3.98 3.74 4.15 0.43", "Ga 53 (4 O) 2.84 17.1 21.4 21.5 22.1 0.05", "In 2 (6 O) 2.87 179 154 154 161 0.40", "O 112 (In3Ga) 2.90 -1.99 -1.86 -1.76 -1.91 0.85", "O 144 (In2Ga) 2.90 5.48 5.41 4.97 5.67 0.17", "O 76 (In2Ga) 2.93 5.73 5.80 5.44 6.02 0.36", "O 177 (In3) 3.13 6.02 6.03 5.60 6.31 0.46", "O 122 (InGa2) 3.35 5.22 5.44 5.16 5.58 0.44", "O 121 (InGa2) 3.42 4.49 4.64 4.32 4.87 0.32", "O 86 (InGa2) 3.49 6.24 6.05 5.66 6.25 0.37", "In 10 (6 O) 3.57 148 138 136 145 0.62", "O 100 (In2Ga) 3.65 4.15 3.85 3.61 3.98 0.47", "Ga 71 (4 O) 3.66 -17.8 -16.7 -16.5 -17.2 0.91", "O 93 (InGa2) 3.69 5.02 5.39 5.10 5.55 0.36", "O 99 (InGa2) 3.71 5.81 5.91 5.49 6.13 0.07", "O 128 (In2Ga2) 3.78 2.25 2.45 2.35 2.51 0.33", "In 11 (5 O) 3.89 267 265 262 278 0.17", "In 27 (5 O) 3.91 118 131 130 140 0.61", "O 73 (In2Ga) 3.92 4.51 4.43 4.14 4.59 0.79"]}, "run_times": ["r²SCAN ground state, with core levels and field gradients, in VASP, 2 runs (180 to 181 atoms): 588 to 702 s each on 16 vCPUs (AMD EPYC, Intel Xeon).", "LAK ground state, with core levels and field gradients, in VASP (181 atoms): 841 s on 16 vCPUs (Intel Xeon).", "HSE06 ground state, with core levels and field gradients, in VASP (181 atoms): 3,594 s on 16 vCPUs (AMD EPYC)."]}